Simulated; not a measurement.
{"formula": "NaPrGeS4", "space_group": "P2_1/m", "property": "electric field gradients and quadrupole couplings", "method": {"name": "r²SCAN", "program": "our DFT code", "known_error": "In our tests on 74 crystals, 83 quadrupole couplings of various elements lay typically 10% from the measured ones, and within 25% four times in five, though small ones can be far off."}, "notes": ["The gradients are for atoms at rest. Vzz is the tensor's principal value of largest size. A coupling is the size of eQVzz/h, for the isotope's tabulated quadrupole moment Q (Stone, IAEA, INDC(NDS)-0833, 2021). A site's number counts its element's sites in the structure's order.", "Any hyperfine field from the 4f moments of Pr is left out.", "The remaining notes are on the crystal's structure and ground state.", "Pr is calculated as trivalent, with its 4f electrons held in the core, so their moment and levels are left out. Its PAW file is pslibrary's, regenerated with an added f projector that was set by agreement with VASP.", "The gap in r²SCAN is usually too narrow, but the 4f levels that are left out, above all Pr's and Tb's, can really lie inside a wide gap, and make the real one narrower still."], "caution": "Some of these results are doubtful; see the notes after them.", "values": {"sites": {"Na": {"Vzz_1e21_V_per_m2": -0.35, "asymmetry": 0.82, "Vzz_axis": "towards a neighbouring S", "isotope": "23Na", "quadrupole_coupling_size_MHz": 0.881, "highest_NQR_line_MHz": 0.488}, "Pr": {"Vzz_1e21_V_per_m2": null}, "Ge": {"Vzz_1e21_V_per_m2": -3.15, "asymmetry": 0.02, "isotope": "73Ge", "quadrupole_coupling_size_MHz": 15.0, "highest_NQR_line_MHz": 2.49}, "S1": {"Vzz_1e21_V_per_m2": 15.1, "asymmetry": 0.12, "isotope": "33S", "quadrupole_coupling_size_MHz": 25.3, "highest_NQR_line_MHz": 12.7}, "S2": {"Vzz_1e21_V_per_m2": 12.4, "asymmetry": 0.02, "isotope": "33S", "quadrupole_coupling_size_MHz": 20.7, "highest_NQR_line_MHz": 10.4}, "S3": {"Vzz_1e21_V_per_m2": 11.6, "asymmetry": 0.02, "isotope": "33S", "quadrupole_coupling_size_MHz": 19.4, "highest_NQR_line_MHz": 9.72}}}, "structure": {"cell": {"a": 6.63, "b": 6.66, "c": 8.008, "beta": 105.78}, "sites": [["Na", "2e", 0.2503, 0.25, 0.0626], ["Pr", "2e", 0.2272, 0.25, 0.558], ["Ge", "2e", 0.7673, 0.25, 0.6973], ["S", "2e", 0.5636, 0.25, 0.8685], ["S", "2e", 0.5898, 0.25, 0.4188], ["S", "4f", 0.0097, 0.0046, 0.2582]], "relaxed_in": "r²SCAN", "starting_structure": "a calculated one from the Alexandria database"}, "ground_state": {"method": "r²SCAN", "program": "our DFT code", "energy_above_hull_meV_per_atom": 11, "magnetic_order_without_4f_moments": "none"}, "notes_on_the_results": {"notes": ["In 10²¹ V/m², Vzz comes out as −10.8 (asymmetry 0.92) at Pr. That isn't given as a value, since the 4f electrons are frozen as a round shell, which leaves out their own gradient.", "Where the asymmetry is near 1, Vzz's sign and axis say little."]}, "run_times": {"this_property": ["Our DFT code, r²SCAN single point with electric field gradients (14 atoms, 120 k-points): 6 s on 16 vCPUs (Intel Xeon)."]}}